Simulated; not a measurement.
{"formula": "Ca5Rh2Ag", "space_group": "I4/mcm", "property": "electric field gradients and quadrupole couplings", "method": {"name": "r²SCAN", "program": "dft", "known_error": "In our tests on 74 crystals, 83 quadrupole couplings of various elements lay typically 10% from the measured ones, and within 25% four times in five, though small ones can be far off."}, "notes": ["The gradients are for atoms at rest. Vzz is the tensor's principal value of largest size. A coupling is the size of eQVzz/h, for the isotope's tabulated quadrupole moment Q (Stone, IAEA, INDC(NDS)-0833, 2021). A site's number counts its element's sites in the structure's order."], "caution": "Some of these results are doubtful; see the notes after them.", "structure": {"cell": {"a": 7.724, "c": 14.189}, "sites": [["Ca", "4c", 0, 0, 0], ["Ca", "16l", 0.1678, 0.6678, 0.1335], ["Rh", "8h", 0.3766, 0.8766, 0], ["Ag", "4a", 0, 0, 0.25]], "relaxed_in": "r²SCAN", "starting_structure": "a guess, made by putting other elements into another crystal's structure, and relaxing or resizing it with learned potentials"}, "values": {"sites": {"Ca1": {"Vzz_1e21_V_per_m2": 3.83, "asymmetry": 0.0, "Vzz_axis": "along c", "isotope": "43Ca", "quadrupole_coupling_size_MHz": 3.78, "highest_NQR_line_MHz": 0.81}, "Ca2": {"Vzz_1e21_V_per_m2": -1.1, "asymmetry": 0.52, "Vzz_axis": "at 33° to its shortest bond (to Rh)", "isotope": "43Ca", "quadrupole_coupling_size_MHz": 1.08, "highest_NQR_line_MHz": 0.226}, "Rh": {"Vzz_1e21_V_per_m2": -3.18, "asymmetry": 0.18}, "Ag": {"Vzz_1e21_V_per_m2": 1.25, "asymmetry": 0.0}}}, "ground_state": {"method": "r²SCAN", "program": "dft", "energy_above_hull_meV_per_atom": 0, "magnetic_order": "none"}, "notes_on_the_results": {"notes": ["At Rh and Ag, a coarser mesh of k-points may change the gradient by up to a quarter, or by 0.04 × 10²¹ V/m² where it is small."]}, "run_times": {"this_property": ["r²SCAN single point with electric field gradients, 2 runs (16 atoms): 11 s (245 k-points) and 18 s (432 k-points) on 16 vCPUs (AMD EPYC)."]}}